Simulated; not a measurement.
{"formula": "Si2CN4", "space_group": "Aea2", "property": "a dopant's or impurity's charge states, levels and formation energy", "of": {"defect": "Y on Si's site"}, "series": ["Guests on Si's site in Si2CN4 (Aea2)", "Y on Si's site in different crystals"], "results": {"r²SCAN": {"method": {"name": "r²SCAN supercell at one k-point, searched from several starting structures in PBEsol, corrected for its size, and set against HSE06's band edges, with the energies of the states that are stable or nearly so from a larger supercell of 168 atoms", "program": "VASP 6.6.1 for the supercells and the alignment of the band edges, and our DFT code for the host's permittivities, gap in HSE06 and competing phases, with our own scripts for the search, the relaxations and the size correction", "known_error": "As it's run here, 23 levels of single acceptors were 0.20 eV from measured ones on average, or 48% of their mean depth, and mostly too deep. It gave no value for 1 more, which may be the harder ones. The tests of the method as it's run here weren't blind: the calculation, and our rules for which values count, were refined after results on those cases had been seen, though nothing was fitted to them. With earlier builds and no larger supercell, a blind test missed our pass mark on 15 acceptors, whose depths were 0.20 eV from measured ones on average (75% of the mean depth), and mostly too large. Localised holes have come out as much as 0.8 eV too deep, which for Zn in Ga₂O₃ was 108% of the measured depth. Formation energies were checked only for 8 interstitial 3d metals in Si, and were 0.43 eV (16%) from measured ones on average, and mostly too low.", "formation_energies": "They are VASP's, all lowered by 0.01 eV, which is our DFT code's difference from it on single points at a charge of −1, each with its own elements. That is because VASP's PAW files here are lighter."}, "values": {"host_band_gap_in_HSE06_eV": 5.77, "stable_charges": [3, 0, -1], "transition_levels": [{"charges": "+3/0", "above_valence_band_eV": null, "below_conduction_band_eV": null}, {"charges": "0/-1", "rests_on": "the carrier's orbital in the distorted cell without it, which avoids self-interaction", "above_valence_band_eV": 1.43, "kind": "hole localised at the defect"}], "formation_energy_with_fermi_level_at_valence_band_top_eV": {"+3": 2.17, "+2": 2.95, "0": 3.66, "-1": 5.08}, "formation_energy_with_fermi_level_in_mid_gap_eV": 2.2, "growth_for_these_energies": {"chemical_potentials_from_elements_at_0_K_eV": {"Y": -5.13, "Si": -2.98}, "in_equilibrium_with": ["the phases into which the crystal would decompose, in its place", "elemental C", "solid Y₂(CN₂)₃ (structure by analogy)", "solid Si₃N₄ from the Materials Project"]}, "unpaired_electrons": {"+3": 0, "0": 1, "-1": 0}, "capture_of_a_carrier": {"charge_before": 0, "captures": "electron", "relaxation_energy_eV": 0.66, "mean_phonon_energy_meV": 83, "huang_rhys_factor": 8.0, "classical_barrier_to_nonradiative_capture_eV": 5.11, "emission_peak_if_radiative_eV": 3.68, "emission_width_at_300_K_eV": 0.57}}, "bader_charges": {"method": "Bader's partition of r²SCAN's density in our DFT code, on VASP's structures and spins, in units of e. They are usually much smaller than formal charges.", "by_the_cell's_charge": {"+3": {"guest": 2.17, "atom_that_it_replaces": 3.25, "nearest_neighbours": [{"element": "Si", "count": 1, "mean_charge": 3.23, "in_the_perfect_crystal": 3.25}, {"element": "C", "count": 1, "mean_charge": 0.84, "in_the_perfect_crystal": 1.94}, {"element": "N", "count": 6, "mean_charge": -1.76, "in_the_perfect_crystal": -2.11}]}, "−1": {"guest": 2.12, "atom_that_it_replaces": 3.25, "nearest_neighbours": [{"element": "N", "count": 4, "mean_charge": -2.09, "in_the_perfect_crystal": -2.26}]}}}, "second_code": {"method": "Our DFT code repeated the stable states in r²SCAN as single points on VASP's structures and spins, with its own PAW files and its own energies of the elements. It then searched each for a lower electronic state, with the spin free and the atoms held. The structures, the band edges, any change in a larger supercell and any hydrogen-like estimate are taken from the first calculation, so those aren't checked. For a localised carrier only the closed shell at its structure was repeated, since its energy is taken from that.", "levels_above_valence_band": {"(0/−1)": {"VASP_eV": 1.43, "dft_eV": 1.44, "difference_as_percent_of_the_gap": 0.2}}, "formation_energy_from_the_elements_in_mid_gap": {"VASP_eV": 0.05, "dft_eV": 0.04}, "search_by_charge": {"+3": "It found no state more than 0.05 eV lower.", "−1": "It found no state more than 0.05 eV lower."}}}, "HSE06": {"method": {"name": "HSE06 supercell at one k-point, with the atoms relaxed from where r²SCAN left them after a search in PBEsol, and also from where the other hybrid did, and corrected for its size, with r²SCAN's changes of energy in a larger supercell of 168 atoms", "program": "Our DFT code, after the semilocal runs in VASP 6.6.1, with our own scripts for the search, the relaxations and the size correction", "known_error": "As it's run here, 22 levels of single acceptors were 0.12 eV from measured ones on average, or 29% of their mean depth. It gave no value for 2 more, which may be the harder ones. The tests of the method as it's run here weren't blind: the calculation, and our rules for which values count, were refined after results on those cases had been seen, though nothing was fitted to them. It usually binds a localised hole less deeply than the study in r²SCAN does."}, "values": {"host_band_gap_eV": 5.78, "stable_charges": [3, 0, -1], "further_charges_may_be_stable": true, "transition_levels": [{"charges": "+3/0", "above_valence_band_eV": 0.72, "below_conduction_band_eV": 5.07}, {"charges": "0/-1", "above_valence_band_eV": 0.8, "below_conduction_band_eV": 4.98}], "capture_of_a_carrier": {"charge_before": 0, "captures": "electron", "zero_phonon_line_eV": 4.98, "relaxation_energy_eV": 1.13, "mean_phonon_energy_meV": 91, "huang_rhys_factor": null, "classical_barrier_to_nonradiative_capture_eV": 3.27, "emission_peak_if_radiative_eV": 3.85, "emission_width_at_300_K_eV": 0.78}}}, "DD-RSH-CAM": {"method": {"name": "DD-RSH-CAM supercell at one k-point, with the atoms relaxed from where r²SCAN left them after a search in PBEsol, and also from where the other hybrid did, and corrected for its size, with r²SCAN's changes of energy in a larger supercell of 168 atoms", "program": "Our DFT code, after the semilocal runs in VASP 6.6.1, with our own scripts for the search, the relaxations and the size correction", "known_error": "As it's run here, 20 levels of single acceptors were 0.53 eV from measured ones on average, or 122% of their mean depth, and mostly too deep. We count that as a miss. It gave no value for 4 more, which may be the harder ones. The tests of the method as it's run here weren't blind: the calculation, and our rules for which values count, were refined after results on those cases had been seen, though nothing was fitted to them. Localised holes have come out over 1 eV too deep, which for Li in MgO is over 150% of the measured depth."}, "values": {"host_band_gap_eV": 7.46, "stable_charges": [3, 2, 0, -1], "transition_levels": [{"charges": "+3/+2", "above_valence_band_eV": 1.47, "below_conduction_band_eV": 5.99}, {"charges": "+2/0", "above_valence_band_eV": 1.54, "below_conduction_band_eV": 5.92}, {"charges": "0/-1", "above_valence_band_eV": 1.71, "below_conduction_band_eV": 5.74}], "capture_of_a_carrier": {"charge_before": 0, "captures": "electron", "zero_phonon_line_eV": 5.74, "relaxation_energy_eV": 1.33, "mean_phonon_energy_meV": 90, "huang_rhys_factor": null, "classical_barrier_to_nonradiative_capture_eV": 3.66, "emission_peak_if_radiative_eV": 4.41, "emission_width_at_300_K_eV": 0.84}}}}, "formation_energy_from_the_elements_in_mid_gap": {"about": "The guest comes from its element at 0 K, and any atom that it replaces returns to its own, so no compound limits their chemical potentials. The Fermi level is in the middle of HSE06's gap, and each method has its own lowest charge there. The elements have r²SCAN's structures and magnetic orders in each method, but for weak moments and moves worth under 0.05 eV, and any change that r²SCAN found in a larger supercell is added in each. Unless it's noted otherwise, the r²SCAN and rev-vdW-DF2 values are VASP's, shifted by our DFT code's difference from it on single points in r²SCAN. The HSE06 value comes from the same code and supercells as its levels, with no dispersion forces. The rev-vdW-DF2 value comes from single points in VASP on r²SCAN's structures and spins, at each charge within 0.5 eV of the lowest in r²SCAN. HSE06's and rev-vdW-DF2's formation energies haven't been checked against measurements. HSE06's value rests on elemental Y, and a hybrid is poorly suited to a metal with partly filled d bands.", "r²SCAN": {"program": "VASP, shifted towards our DFT code", "charge": -1, "energy_eV": 0.04}, "HSE06": {"program": "our DFT code", "charge": -1, "energy_eV": 0.15, "by_charge_with_fermi_level_at_valence_band_top_eV": {"+3": 0.09, "0": 2.24, "−1": 3.04}}, "rev-vdW-DF2": {"program": "VASP, shifted towards our DFT code", "charge": -1, "energy_eV": -0.1}, "agreement": {"on_the_sign": "too near zero to tell", "spread_eV": 0.25}}, "explaining_quantities": {"about": "These are for the first supercell, and the charges that came out stable, except those whose energy is only an estimate. Each functional relaxes from the last one's structure, and stops once it's predicted to gain under 8 meV more (16 in r²SCAN, after its first step), so distances may be a few hundredths of an Å off its own minimum, or still the last one's. One k-point can split bonds that should be equal, by as much as 6% for a soft centre in a narrow gap, and so a splitting of that size doesn't show a real distortion. A guest's move off its site may be false too. Orbitals are Kohn–Sham ones at the supercell's one k-point, which misses the band edges, and count from that functional's own valence-band top with no correction for the cell's charge, so they aren't transition levels. The nearest atoms needn't all be bonded.", "host_band_edges_on_r²SCAN's_structure_with_the_mean_potentials_aligned": {"r²SCAN": {"valence_band_top_eV": 0.0, "conduction_band_bottom_eV": 4.94}, "HSE06": {"valence_band_top_eV": -0.61, "conduction_band_bottom_eV": 5.17}}, "host_static_permittivity_in_r²SCAN_principal_values": [5.0, 5.1, 8.9], "r²SCAN": {"moments_and_shares": "within VASP's atomic spheres", "nearest_atoms_of_the_replaced_atom_Å": {"N": [1.69, 1.72, 1.73, 1.73]}, "by_charge": {"+3": {"nearest_atoms_Å": {"N": [2.32, 2.41, 2.49, 2.49, 2.54, 2.6], "C": [2.46], "Si": [2.76]}, "guest_off_its_site_Å": 2.03, "largest_move_of_a_host_atom_Å": 1.9, "the_cell's_moment_μB": 0, "highest_filled_orbital": {"eV": -0.02, "percent_on_the_guest": 0}, "lowest_empty_orbital": {"eV": 1.83, "percent_on_the_guest": 1}}, "0": {"nearest_atoms_Å": {"N": [2.15, 2.18, 2.18, 2.41]}, "guest_off_its_site_Å": 0.61, "largest_move_of_a_host_atom_Å": 1.56, "percent_of_the_trapped_carrier_on_the_guest": 3}, "-1": {"nearest_atoms_Å": {"N": [2.19, 2.2, 2.21, 2.25]}, "guest_off_its_site_Å": 0.65, "largest_move_of_a_host_atom_Å": 1.45, "the_cell's_moment_μB": 0, "highest_filled_orbital": {"eV": 0.22, "percent_on_the_guest": 4}, "lowest_empty_orbital": {"eV": 5.06, "percent_on_the_guest": 13}}}}, "HSE06": {"moments_and_shares": "Hirshfeld's and Voronoi's, in our DFT code", "nearest_atoms_of_the_replaced_atom_Å": {"N": [1.69, 1.72, 1.73, 1.73]}, "by_charge": {"+3": {"nearest_atoms_Å": {"N": [2.3, 2.44, 2.49, 2.5, 2.53, 2.6], "C": [2.46], "Si": [2.76]}, "guest_off_its_site_Å": 2.03, "largest_move_of_a_host_atom_Å": 1.92, "the_cell's_moment_μB": 0, "highest_filled_orbital": {"eV": -0.02, "percent_on_the_guest": 0}, "lowest_empty_orbital": {"eV": 2.94, "percent_on_the_guest": 1}}, "0": {"nearest_atoms_Å": {"N": [2.18, 2.2, 2.29, 2.4, 2.54], "C": [2.62]}, "guest_off_its_site_Å": 0.95, "largest_move_of_a_host_atom_Å": 1.54, "the_cell's_moment_μB": 1, "moment_on_the_guest_μB": 0.01, "highest_filled_orbital": {"eV": 0.14, "percent_on_the_guest": 1}, "lowest_empty_orbital": {"eV": 1.52, "percent_on_the_guest": 1}}, "-1": {"nearest_atoms_Å": {"N": [2.18, 2.2, 2.21, 2.23]}, "guest_off_its_site_Å": 0.63, "largest_move_of_a_host_atom_Å": 1.41, "the_cell's_moment_μB": 0, "highest_filled_orbital": {"eV": 0.22, "percent_on_the_guest": 1}, "lowest_empty_orbital": {"eV": 5.94, "percent_on_the_guest": 5}}}}, "DD-RSH-CAM": {"moments_and_shares": "Hirshfeld's and Voronoi's, in our DFT code", "nearest_atoms_of_the_replaced_atom_Å": {"N": [1.69, 1.72, 1.73, 1.73]}, "by_charge": {"+3": {"nearest_atoms_Å": {"N": [2.27, 2.49, 2.5, 2.51, 2.51, 2.59], "C": [2.47], "Si": [2.73]}, "guest_off_its_site_Å": 2.04, "largest_move_of_a_host_atom_Å": 1.95, "the_cell's_moment_μB": 0, "highest_filled_orbital": {"eV": -0.05, "percent_on_the_guest": 0}, "lowest_empty_orbital": {"eV": 4.72, "percent_on_the_guest": 1}}, "+2": {"nearest_atoms_Å": {"N": [2.27, 2.33, 2.5, 2.54, 2.6, 2.67], "C": [2.46], "Si": [2.74]}, "guest_off_its_site_Å": 1.95, "largest_move_of_a_host_atom_Å": 1.8, "the_cell's_moment_μB": 1, "moment_on_the_guest_μB": 0.01, "highest_filled_orbital": {"eV": 0.89, "percent_on_the_guest": 1}, "lowest_empty_orbital": {"eV": 5.69, "percent_on_the_guest": 14}}, "0": {"nearest_atoms_Å": {"N": [2.17, 2.19, 2.24, 2.41, 2.61], "C": [2.67]}, "guest_off_its_site_Å": 0.87, "largest_move_of_a_host_atom_Å": 1.46, "the_cell's_moment_μB": 1, "moment_on_the_guest_μB": 0.01, "highest_filled_orbital": {"eV": 0.17, "percent_on_the_guest": 1}, "lowest_empty_orbital": {"eV": 3.54, "percent_on_the_guest": 2}}, "-1": {"nearest_atoms_Å": {"N": [2.17, 2.17, 2.19, 2.21]}, "guest_off_its_site_Å": 0.55, "largest_move_of_a_host_atom_Å": 1.34, "the_cell's_moment_μB": 0, "highest_filled_orbital": {"eV": 0.24, "percent_on_the_guest": 1}, "lowest_empty_orbital": {"eV": 7.6, "percent_on_the_guest": 12}}}}}, "structure": {"host": {"relaxed_in": "r²SCAN", "relaxed_by": "our DFT code", "cell": {"a": 5.467, "b": 13.926, "c": 4.85}, "sites": [["Si", "8b", 0.097, 0.2023, 0], ["C", "4a", 0, 0, 0.0491], ["N", "8b", 0.0282, 0.0856, 0.0553], ["N", "8b", 0.1257, 0.228, 0.6543]], "starting_structure": "a calculated one from the Materials Project"}, "defect_in_r²SCAN": {"supercell_vectors_Å": [[10.935, 0.0, 0.0], [5.467, -6.963, -7.274], [5.467, 6.963, -7.274]], "the_16_nearest_atoms_from_the_guest_by_charge_Å": {"+3": [["N", 0.36, 2.18, 0.71], ["N", 2.21, 0.93, -0.29], ["C", 1.3, -2.09, 0.01], ["N", -1.31, -0.72, -1.99], ["N", -1.23, -0.65, 2.07], ["N", -0.69, 1.78, -1.67], ["N", -2.15, 1.33, 0.59], ["Si", -1.07, 2.54, -0.11], ["N", 2.17, 1.16, -1.63], ["Si", -1.98, 0.94, 2.28], ["C", -1.26, -1.85, 2.36], ["C", -1.28, -1.93, -2.29], ["Si", -1.93, 0.84, -2.51], ["Si", 0.82, 2.13, -2.44], ["Si", 0.65, 2.34, 2.35], ["N", 1.27, -3.25, -0.05]], "0": [["N", 0.5, 0.62, -2.0], ["N", 1.96, 0.66, 0.69], ["N", -1.01, 1.78, 0.76], ["N", -0.27, -1.83, 1.54], ["C", -0.17, -2.83, 0.87], ["N", -2.16, 1.41, -1.72], ["Si", -2.46, 1.95, -0.08], ["Si", -0.65, 1.73, -2.54], ["Si", 2.02, 0.51, 2.36], ["Si", -0.81, 1.92, 2.41], ["N", 0.47, 0.91, 3.06], ["Si", 2.05, 0.39, -2.59], ["Si", 3.04, 1.69, -0.09], ["N", 2.52, -1.23, -2.35], ["N", -0.08, -3.75, 0.05], ["N", -3.61, 0.87, 0.65]], "-1": [["N", 0.5, 0.63, -2.04], ["N", 1.98, 0.69, 0.67], ["N", -0.99, 1.83, 0.73], ["N", -0.39, -1.7, 1.42], ["C", -0.24, -2.7, 0.76], ["N", -2.15, 1.46, -1.74], ["Si", -2.44, 1.98, -0.1], ["Si", 2.03, 0.55, 2.34], ["Si", -0.63, 1.76, -2.55], ["Si", -0.8, 1.95, 2.39], ["N", 0.49, 0.96, 3.05], ["Si", 2.05, 0.43, -2.62], ["Si", 3.05, 1.73, -0.11], ["N", -0.04, -3.67, 0.03], ["N", 2.55, -1.19, -2.4], ["N", -3.59, 0.89, 0.64]]}}}, "notes": {"on all the methods": ["Charges from +3 to −1 were calculated, in a supercell of 84 atoms whose images lie 10.9 Å apart. There, at one mean-value k-point, away from Γ, VASP relaxed 98 defect structures with PBEsol, and then, with r²SCAN, the best at each charge that the defect held. A relaxation stops, often at its first step in the second functional, once it is predicted to gain under 4 meV more in the first or 8 meV in the second (16 after its first step), and that gain is counted. One that runs out of steps may have up to 50 meV left. The size correction (after Kumagai and Oba) uses a static permittivity of 5.0 to 8.9 by axis. Of the structures in PBEsol, 48 began from random distortions, at charges of +3, +2, 0 and −1, and twelve of these came to no usable end. Where PBEsol left other forms near the best there, the lowest few were relaxed in r²SCAN too. Last, eleven in PBEsol began from the best structure of a nearby charge, which led to a lower state at a charge of +3 and +2. That stage, with its finds carried to nearby charges, lowered the first supercell's own state by 1.52 eV at +3 and 0.35 eV at +2. Since the first supercell's size can decide between close structures, two more of them, at a charge of −1, were relaxed in r²SCAN in a larger one too. No clearly lower state came of that.", "At a charge of +1 at least one starting structure didn't settle, or moved atoms too far out for this cell, and is left out.", "This Y has no valence electron left to give once the defect's charge is −1, so at +3 the further holes are on the host's atoms.", "Only the nearest neighbours are listed, so longer bonds may be left out.", "Every value leaves out spin–orbit coupling, which in r²SCAN hardly changes the host's gap.", "The host was relaxed with its symmetry kept. On a coarser k-mesh that both codes took, VASP's gap with the supercell's PAW files differs from our DFT code's in HSE06 by +0.001 eV (+0.0%), and in DD-RSH-CAM by +0.026 eV (+0.4%).", "DD-RSH-CAM's share of exact exchange comes from the electronic permittivity in r²SCAN, and wasn't made self-consistent. Fitted to the screening in the random-phase approximation on r²SCAN's bands, its inverse range is 1.31 Å⁻¹.", "The search can still miss a lower structure. In 91 settled defects of a random sample, twelve further random starting structures at each charge that they held lowered the least energy at some Fermi level by over 0.1 eV in 11, in r²SCAN's first supercell. The median of those falls was 0.4 eV (17% of the gap), and the largest 1.9 eV. Counting unstable charges too, 27 of 424 states fell by over 0.1 eV. This record's values include no such further random structures.", "At a charge of +2, the search's last stage replaced its earlier state, for a gain of under 0.5 eV. That earlier state could still be the lower in a larger supercell or a hybrid.", "To scale any error here, 0.1 eV is 1.7% of this crystal's gap in HSE06. The tests and other runs of ours that the methods' notes cite mostly used earlier builds of the programs."], "on r²SCAN": ["Aligned by the mean electrostatic potential, HSE06's valence-band top lies 0.61 eV below r²SCAN's, and its conduction-band bottom 0.23 eV above r²SCAN's, whose gap is 4.94 eV with the supercell's settings. Unless it is said below, a deep level stays put while those edges move, so its depth changes by that edge's shift.", "With r²SCAN, VASP also relaxed the states that are stable or nearly so in a larger supercell, of 168 atoms whose images lie 13.9 Å apart, and corrected them likewise. That changed their energies by +0.17 eV at +3, +0.11 eV at +2, +0.10 eV at +1, +0.01 eV at 0 with the hole trapped and +0.02 eV at −1. The results include those changes, while the structures and the relaxation that follows a capture are the first cell's. Any other charge takes the change of the nearest one that was repeated without a trapped carrier. Counting from the valence-band top, the first cell alone gave (+3/0) unsettled at 0.55 eV; (0/−1) at 1.42 eV.", "The level (+3/0) isn't settled, since if the localised hole comes out too deep, it comes out too near the valence band. The crossing (+3/−1) doesn't depend on that, and lies 0.73 eV above the valence-band top. At the level (0/−1) the hole is localised on and around one N (one with 1 C and 1 Si neighbours). Its energy is taken from the orbital that it empties, in the distorted cell with that orbital filled, since r²SCAN would spread it out, and moves with the valence-band top from r²SCAN to HSE06.", "At a charge of −1, it has 4 N at 2.19 to 2.25 Å, where Si had 4 N at 1.69 to 1.73 Å, and lies 0.7 Å off the site, and one N atom has moved 1.5 Å away from the defect's site. At a charge of +3, it has 6 N at 2.32 to 2.60 Å, 1 C at 2.46 Å and 1 Si at 2.76 Å, where Si had 4 N at 1.69 to 1.73 Å (of which 2 N are now 2.96 to 3.51 Å away), and lies 2.0 Å off the site, and one N atom has moved 1.9 Å towards the defect's site, and two N have formed a bond of 1.29 Å. At a charge of 0 the defect has the localised hole. 43% of its orbital is on one N, with 39% on another N nearby. The first N's bond to C, of 1.23 Å, hardly changes, and its bond to Si, of 1.68 Å, lengthens by 0.08 Å.", "By these energies the crystal can't form from N₂ at 1000 K and 1 bar (−1.03 eV for N), so, of the growths that its competing phases allow, the one that needs the least of that gas is taken, whether or not it is the best. These energies put the crystal 82 meV per atom above its competing phases of other formulas, so it is taken as level with them, which narrows the chemical potentials' range or fixes them.", "The atoms then move, by 1.4 amu^½ Å in mass-weighted distance, and give 0.66 eV to phonons, so the emission peaks at 3.68 eV. Of that relaxation, 0.24 eV is the correction for the cell's size, mostly for the ions' polarisation beyond it. The motion and its forces are only those within the cell. By the forces that set off that motion, the phonons' mean energy is 83 meV, and so the Huang–Rhys factor is 8.0. That makes the band 0.55 eV wide at half its height in the cold, and 0.57 eV at 300 K. The two states' parabolas cross 5.1 eV up, which is the classical barrier to capture without light. Any error in HSE06's gap passes into these energies. Stiff modes rule the phonons' mean energy, so the Huang–Rhys factor is a lower bound. The electron is taken from its band's edge, though by this method it first traps itself in this crystal, by 1.38 eV, which would lower the zero-phonon line by as much. In our tests of an earlier version of this method in GaN, emission peaks were 0.15 to 0.9 eV too low, or 4 to 26% of its gap.", "By this method a hole also traps itself in the perfect crystal, by 0.30 eV, so no more than the rest of its depth binds it to the defect.", "These numbers aren't settled, and are only for information. Counted from the valence-band top, the runs put the level (+3/0) at 0.49 eV.", "By these runs that charge is never stable.", "With the Fermi level less than 0.69 eV below the conduction-band bottom its energy is below zero, so it would form until it had pushed the Fermi level back. No growth is in equilibrium with so unstable a crystal. ", "The supercell's shape and volume were held, and the strain around this Y reaches its images, so the formation energies may be too high or too low.", "The size correction reaches 2.2 eV in the first supercell, so the energy at a charge of +3 is less sure. Where Y has a partly filled d shell, its levels are less sure, since r²SCAN misplaces such a shell. HSE06 often makes so wide a gap too narrow, by a few tenths of an eV or, in the widest, by over 2 eV, so levels may lie further from one edge or both than is given, and one just inside the true gap may be missed. The edges' error also passes into the formation energies of charged states, and of those with a shallow or localised carrier.", "The chemical potentials rest on energies at 0 K in r²SCAN, by our DFT code, of the elements, the host and any competing phases, each relaxed within its symmetry and searched for lower magnetic states in small cells. Those phases were picked from lists of known and predicted crystals by earlier calculations and learned potentials' estimates, so one may have been missed. Unmeasured cells that seem to be only the host with a little of the guest weren't counted.", "The potentials depend on a compound of which our lists have no measured structure. If it isn't really so stable, the defect would usually cost less.", "At a charge of +3 it has moved so far that it is really an interstitial beside a vacancy."], "on HSE06": ["Our DFT code then relaxed the perfect cell and nine of the defect's structures in HSE06, on the same lattice. The perfect cell's atoms moved by up to 0.01 Å, which gained 0.07 eV, and the defect's structures were given the same moves beforehand. The valence-band top and the gap of 5.78 eV are HSE06's by our DFT code for the crystal's own cell, whose atoms were relaxed likewise, but on a k-mesh and with its symmetry kept. That widened the gap by 0.01 eV.", "At each structure's end our DFT code searched for a lower electronic state, with the net spin free. The atoms were held in that search, so it can miss a state that is lower only once they have moved. For the states that count it found none more than 0.03 eV lower.", "At a charge of +1 the defect was also relaxed from the structure and spin that it has in DD-RSH-CAM, which gave the state that counts, whose gain on relaxing is from there. At a charge of −1 the defect was also relaxed from the structure and spin that it has in DD-RSH-CAM, which gave no clearly lower state that it holds tightly.", "With r²SCAN, VASP also relaxed the states that are stable or nearly so in a larger supercell, of 168 atoms whose images lie 13.9 Å apart, and corrected them likewise. That changed their energies by +0.17 eV at +3, +0.11 eV at +2, +0.10 eV at +1, +0.01 eV at 0 and +0.02 eV at −1. HSE06 wasn't run in that cell, and its energies at those charges are given the same changes. Any other charge takes the change of the nearest one that was repeated without a trapped carrier. Where its own hole is spread and not trapped, that state takes the change of the one without it.", "As the Fermi level rises through the gap, the defect's charge goes from +3 to 0, then −1. (+3/0) lies 0.72 eV above the valence-band top and 5.07 eV below the conduction-band bottom. It takes more than one electron at once (negative U), and there the charge +2 lies 0.02 eV higher and +1 lies 0.79 eV higher. (0/−1) lies 0.80 eV above the valence-band top and 4.98 eV below the conduction-band bottom.", "Counting from the valence-band top, the study from r²SCAN's energies, in HSE06's gap of 5.77 eV on r²SCAN's structure, has (+3/0) unsettled at 0.49 eV; (0/−1) at 1.43 eV. That study's energy at a charge of 0 isn't plain r²SCAN's, whose self-interaction tends to spread a carrier. The trapped hole's energy is taken from its orbital, as calculated in the same structure without that carrier.", "At a charge of −1, it has 4 N at 2.18 to 2.23 Å, where Si had 4 N at 1.69 to 1.73 Å, and lies 0.6 Å off the site, and one N atom has moved 1.4 Å away from the defect's site. At a charge of 0, with one unpaired electron and 67% of the atoms' spin on one N, it has 5 N at 2.18 to 2.54 Å and 1 C at 2.62 Å, where Si had 4 N at 1.69 to 1.73 Å, and lies 0.9 Å off the site, and one N atom has moved 1.5 Å away from the defect's site. At a charge of +3, it has 6 N at 2.30 to 2.60 Å, 1 C at 2.46 Å and 1 Si at 2.76 Å, where Si had 4 N at 1.69 to 1.73 Å (of which 2 N are now 2.97 to 3.51 Å away), and lies 2.0 Å off the site, and one N atom has moved 1.9 Å towards the defect's site, and two N have formed a bond of 1.27 Å.", "The defect's own relaxation in HSE06 gained 0.05 eV at +3, 0.04 eV at +2, 0.09 eV at +1, 0.19 eV at 0 and 0.03 eV at −1. With self-interaction taken out, the study in r²SCAN traps a hole 1.43 eV from the valence-band top, at a charge of 0. Methods can differ by half an eV or more on such a carrier, even on one structure.", "At a charge of 0 the defect can capture an electron from the conduction-band bottom, which frees 4.98 eV. The atoms then move, by 8.0 amu^½ Å in mass-weighted distance, and give 1.13 eV to phonons, so the emission peaks at 3.85 eV. Of that relaxation, 0.26 eV is the correction for the cell's size, mostly for the ions' polarisation beyond it. The motion and its forces are only those within the cell. By the forces that set off that motion, the phonons' mean energy is 91 meV. That makes the band 0.75 eV wide at half its height in the cold, and 0.78 eV at 300 K. The two states' parabolas cross 3.3 eV up, which is the classical barrier to capture without light. Any error in HSE06's gap passes into these energies. Stiff modes rule the phonons' mean energy, and far softer ones the atoms' motion, so that Huang–Rhys factor can't be trusted. This hybrid's light, as it's calculated here, wasn't checked against measurement.", "HSE06 often makes so wide a gap too narrow, by a few tenths of an eV or, in the widest, by over 2 eV, so levels may lie further from one edge or both than is given, and one just inside the true gap may be missed.", "The search can miss holes that are trapped on separate anions, and the hybrid was given a further start for them only where its notes say so, on one choice of atoms. So a state with several holes may lie lower than any here, by some tenths of an eV or more, which would move or add levels on the valence band's side.", "At a charge of +3 it has moved so far that it is really an interstitial beside a vacancy."], "on DD-RSH-CAM": ["Our DFT code then relaxed the perfect cell and eight of the defect's structures in DD-RSH-CAM, on the same lattice. The perfect cell's atoms moved by up to 0.05 Å, which gained 0.35 eV, and the defect's structures were given the same moves beforehand. The valence-band top and the gap of 7.46 eV are DD-RSH-CAM's by our DFT code for the crystal's own cell, whose atoms were relaxed likewise, but on a k-mesh and with its symmetry kept. That widened the gap by 0.04 eV. DD-RSH-CAM's share of exact exchange falls from 100% at short range to 30% at long range, which is the inverse of the crystal's electronic permittivity, and is half way between at 0.4 Å.", "At each structure's end our DFT code searched for a lower electronic state, with the net spin free. The atoms were held in that search, so it can miss a state that is lower only once they have moved. For the states that count it found none more than 0.03 eV lower.", "At a charge of −1 the defect was also relaxed from the structure and spin that it has in HSE06, which gave no clearly lower state that it holds tightly.", "With r²SCAN, VASP also relaxed the states that are stable or nearly so in a larger supercell, of 168 atoms whose images lie 13.9 Å apart, and corrected them likewise. That changed their energies by +0.17 eV at +3, +0.11 eV at +2, +0.10 eV at +1, +0.01 eV at 0 and +0.02 eV at −1. DD-RSH-CAM wasn't run in that cell, and its energies at those charges are given the same changes. Any other charge takes the change of the nearest one that was repeated without a trapped carrier. Where its own hole is spread and not trapped, that state takes the change of the one without it.", "As the Fermi level rises through the gap, the defect's charge goes from +3 to +2, then 0, then −1. (+3/+2) lies 1.47 eV above the valence-band top and 5.99 eV below the conduction-band bottom. (+2/0) lies 1.54 eV above the valence-band top and 5.92 eV below the conduction-band bottom. It takes more than one electron at once (negative U), and there the charge +1 lies 0.48 eV higher. (0/−1) lies 1.71 eV above the valence-band top and 5.74 eV below the conduction-band bottom.", "Counting from the valence-band top, the study from r²SCAN's energies, in HSE06's gap of 5.8 eV, has (+3/0) unsettled at 0.49 eV; (0/−1) at 1.43 eV. That study's energy at a charge of 0 isn't plain r²SCAN's, whose self-interaction tends to spread a carrier. The trapped hole's energy is taken from its orbital, as calculated in the same structure without that carrier.", "At a charge of −1, it has 4 N at 2.17 to 2.21 Å, where Si had 4 N at 1.69 to 1.73 Å, and lies 0.6 Å off the site, and one N atom has moved 1.3 Å away from the defect's site. At a charge of 0, with one unpaired electron and 74% of the atoms' spin on one N, it has 5 N at 2.17 to 2.61 Å, where Si had 4 N at 1.69 to 1.73 Å, and lies 0.9 Å off the site, and one N atom has moved 1.5 Å away from the defect's site. At a charge of +2, with one unpaired electron and 57% of the atoms' spin on one N, it has 6 N at 2.27 to 2.67 Å, 1 C at 2.46 Å and 1 Si at 2.74 Å, where Si had 4 N at 1.69 to 1.73 Å (of which 2 N are now 2.90 to 3.47 Å away), and lies 2.0 Å off the site, and one N atom has moved 1.8 Å towards the defect's site, and two N have formed a bond of 1.35 Å. At a charge of +3, it has 6 N at 2.27 to 2.59 Å, 1 C at 2.47 Å and 1 Si at 2.73 Å, where Si had 4 N at 1.69 to 1.73 Å (of which 2 N are now 3.01 to 3.54 Å away), and lies 2.0 Å off the site, and one N atom has moved 1.9 Å towards the defect's site, and two N have formed a bond of 1.25 Å.", "The defect's own relaxation in DD-RSH-CAM gained 0.26 eV at +3, 0.21 eV at +2, 0.31 eV at +1, 0.55 eV at 0 and 0.20 eV at −1. With self-interaction taken out, the study in r²SCAN traps a hole 1.43 eV from the valence-band top, at a charge of 0. Methods can differ by half an eV or more on such a carrier, even on one structure.", "At a charge of 0 the defect can capture an electron from the conduction-band bottom, which frees 5.74 eV. The atoms then move, by 6.4 amu^½ Å in mass-weighted distance, and give 1.33 eV to phonons, so the emission peaks at 4.41 eV. Of that relaxation, 0.26 eV is the correction for the cell's size, mostly for the ions' polarisation beyond it. The motion and its forces are only those within the cell. By the forces that set off that motion, the phonons' mean energy is 90 meV. That makes the band 0.81 eV wide at half its height in the cold, and 0.84 eV at 300 K. The two states' parabolas cross 3.7 eV up, which is the classical barrier to capture without light. Any error in DD-RSH-CAM's gap passes into these energies. Stiff modes rule the phonons' mean energy, and far softer ones the atoms' motion, so that Huang–Rhys factor can't be trusted. This hybrid's light, as it's calculated here, wasn't checked against measurement.", "In the study in r²SCAN, the last hole at a charge of +2 is bound hardly more deeply, if at all, than one that traps itself in the perfect crystal, which gains 0.30 eV with its self-interaction avoided. So it may belong or pass to the host, and that charge may not be stable.", "The search can miss holes that are trapped on separate anions, and the hybrid was given a further start for them only where its notes say so, on one choice of atoms. So a state with several holes may lie lower than any here, by some tenths of an eV or more, which would move or add levels on the valence band's side.", "At a charge of +2 and +3 it has moved so far that it is really an interstitial beside a vacancy."]}, "run_times": ["HSE06 single point, with a search for lower states, in our DFT code, 2 runs (84 atoms): 80 to 339 s each on 8 vCPUs (AMD EPYC, Intel Xeon).", "HSE06 relaxation, with a search for lower states, in our DFT code, 10 runs (84 atoms): 298 to 1,672 s each on 8 vCPUs (AMD EPYC, Intel Xeon).", "HSE06 band edges of the host in our DFT code (14 atoms): 15 s on 16 vCPUs (AMD EPYC).", "HSE06 relaxation of the host's own cell in our DFT code (14 atoms): 46 s on 8 vCPUs (Intel Xeon).", "HSE06 band edges of the host in our DFT code (14 atoms): 40 s on 8 vCPUs (AMD EPYC).", "DD-RSH-CAM single point, with a search for lower states, in our DFT code, 2 runs (84 atoms): 339 to 1,640 s each on 8 vCPUs (Intel Xeon).", "DD-RSH-CAM relaxation, with a search for lower states, in our DFT code, 10 runs (84 atoms): 698 to 4,381 s each on 8 vCPUs (AMD EPYC, Intel Xeon).", "DD-RSH-CAM band edges of the host in our DFT code (14 atoms): 22 s on 16 vCPUs (AMD EPYC).", "DD-RSH-CAM relaxation of the host's own cell in our DFT code (14 atoms): 86 s on 8 vCPUs (AMD EPYC).", "DD-RSH-CAM band edges of the host in our DFT code (14 atoms): 120 s on 8 vCPUs (Intel Xeon).", "HSE06 single point of a reference in our DFT code, 2 runs (2 atoms): 13 to 66 s each on 8 vCPUs (AMD EPYC, Intel Xeon).", "r²SCAN single point, with a search for lower states, in our DFT code, 4 runs (84 atoms): 43 to 106 s each on 8 vCPUs (AMD EPYC, Intel Xeon).", "r²SCAN single point of a reference in our DFT code, 2 runs (2 atoms): 3 to 10 s each on 8 vCPUs (AMD EPYC, Intel Xeon)."]}